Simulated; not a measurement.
{"formula": "Bi2AuPuO8", "space_group": "P-1", "property": "effective masses", "method": {"name": "r²SCAN without spin–orbit coupling or phonons, as the bare bands' conductivity masses, averaged over each edge's carriers at 300 K", "program": "The DFT code and BoltzTraP2 26.3.1", "known_error": "We have no test on magnets or on f bands, whose masses depend strongly on the functional."}, "notes": ["A carrier's mass is the harmonic mean over directions.", "The distance to the next band is the least at one k-point, among the states within 0.1 eV of the edge.", "A density-of-states mass is that of one band with both spins which would hold as many carriers.", "The moments are held in their order, which a real crystal may have lost at 300 K. Another order, even of nearly the same energy, can halve or double a heavy mass.", "In reality an actinide's 5f bands are much changed by spin–orbit coupling and by correlation, which are left out, so the figures for any edge that is made of them are only a rough guide.", "Coordinates of k are in the reciprocal axes of the conventional cell.", "The remaining notes are on the crystal's structure and ground state.", "A partly filled 5f shell has several states in r²SCAN, and a calculation can end in one that is up to 0.1 eV per atom above the lowest, with another gap and another ranking of the magnetic orders.", "r²SCAN puts the filled 5f levels of plutonium too high and the empty ones too low, so the real gap may be much wider than r²SCAN's, as it was by 1.5 to 2 eV in our tests of three dioxides.", "With spin–orbit coupling a gap in r²SCAN is usually too narrow, so it needn't be nearer the real one than the gap without.", "r²SCAN can choose the wrong magnetic order, or give one to a crystal that really has none."], "caution": "Some of these results are doubtful; see the notes after them.", "values": {"electron_mass_mₑ": 1.8, "electron_masses_by_direction_mₑ": {"at 4° from [10−1]": 1.1, "at 21° from [1−11]": 2.3, "at 24° from [110]": 2.9}, "electron_density_of_states_mass_mₑ": 1.3, "effective_density_of_conduction_states_at_300_K_per_cm3": 3.9e+19, "conduction_bottom_at": "zone-boundary point k = (0.5, 0.5, 0.5)", "distance_to_the_next_conduction_band_of_its_spin_eV": 0.22, "distance_to_the_conduction_bottom_of_the_other_spin_eV": 0.15, "hole_mass_mₑ": 1.7, "hole_masses_by_direction_mₑ": {"at 23° from b": 1.1, "at 15° from [1−1−1]": 1.6, "at 23° from the normal to the bc plane": 3.8}, "hole_density_of_states_mass_mₑ": 2.0, "effective_density_of_valence_states_at_300_K_per_cm3": 7.3e+19, "valence_top_at": "near k = (0.33, 0.52, 0.23)", "distance_to_the_next_valence_band_of_its_spin_eV": 0.45, "distance_to_the_valence_top_of_the_other_spin_eV": 0.04}, "structure": {"cell": {"a": 4.765, "b": 5.035, "c": 7.451, "alpha": 86.48, "beta": 90.67, "gamma": 84.88}, "sites": [["Bi", "2i", 0.425, 0.4758, 0.7657], ["Au", "1a", 0, 0, 0], ["Pu", "1b", 0, 0, 0.5], ["O", "2i", 0.1049, 0.2916, 0.3624], ["O", "2i", 0.1917, 0.1237, 0.7769], ["O", "2i", 0.277, 0.6762, 0.0211], ["O", "2i", 0.3368, 0.7935, 0.4442]], "relaxed_in": "r²SCAN", "starting_structure": "a calculated one from the Alexandria database"}, "ground_state": {"method": "r²SCAN", "program": "dft", "energy_above_hull_meV_per_atom": 35, "magnetic_order": "ferromagnetic", "kind_of_order_is_decided_in_this_method": false}, "notes_on_the_results": {"notes": ["HSE06 puts the conduction bottom at zone-boundary point k = (0, 0, 0.5), so the electrons' masses may differ from these.", "The gap of these bands, 1.10 eV, is well under HSE06's, 2.02, so their edges may be other states than the real ones, or have other shapes.", "The remaining notes are on the crystal's structure and ground state.", "The ground state's moments on plutonium are the spins alone, without the orbital moments that spin–orbit coupling brings. The real moments on plutonium, and their order, may be quite different, or they may vanish.", "The magnetic order is undecided, since the lowest states are too close to rank with confidence.", "The gap depends on the order: in r²SCAN and on the same k-points, another state, with opposed spins and no net moment, has a gap that is 0.08 eV wider."]}, "run_times": {"this_property": ["r²SCAN single point with band energies, 6 runs (12 atoms, 224 k-points, spin-polarised): from 17 s (bands at 1 k-point) to 86 s (bands at 280 k-points) on 16 vCPUs, summing to 5.1 min.", "BoltzTraP2, band interpolation and Boltzmann transport (12 atoms, 10 bands, 661 irreducible k-points): 19 s on 4 vCPUs (Intel Xeon).", "Together these used 83 vCPU-minutes."]}}